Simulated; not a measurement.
{"formula": "MnCoAl2", "space_group": "P4/mmm", "property": "plasma frequency and Fermi velocity", "method": {"name": "r²SCAN", "program": "The DFT code and BoltzTraP2 26.3.1", "known_error": "In our tests on 28 metals, its plasma frequencies missed the measured ones by 13% in the median and were mostly too high, most of all in the magnets Fe and FeSn, at 1.7 and 2.6 times the measured."}, "notes": ["BoltzTraP2 interpolated the bands from 360 irreducible k-points. The sums over the Fermi surface are at 300 K, without spin–orbit coupling. The plasma frequency is Drude's, unscreened. All electrons are taken to have one mean free path λ, which isn't calculated. Correlations that make electrons heavier are left out.", "These are the figures of the magnetic order that is given, and can change much with that order.", "The remaining notes are on the crystal's structure and ground state.", "r²SCAN puts the magnetic metals Cr, Fe and Co too low in energy beside many of their compounds, so one that has been made can seem unstable, most of all where that element is among its competing phases.", "r²SCAN can give a metal moments that are too large, or that the real one lacks, and can choose the wrong order."], "caution": "The crystal's structure or ground state is in some doubt; see the notes after the results.", "structure": {"cell": {"a": 4.021, "c": 3.092}, "sites": [["Mn", "1a", 0, 0, 0], ["Co", "1c", 0.5, 0.5, 0], ["Al", "2e", 0, 0.5, 0.5]], "relaxed_in": "r²SCAN", "starting_structure": "a calculated one from the Alexandria database"}, "values": {"plasma_frequency_eV": 4.63, "rms_fermi_velocity_1e5_m_per_s": 5.49, "resistivity_times_mean_free_path_1e-16_ohm_m2": 13.1, "lowest_plasma_frequency_eV": 4.09, "highest_plasma_frequency_eV": 5.54, "resistivity_times_mean_free_path_along_best_axis_1e-16_ohm_m2": 9.07, "resistivity_times_mean_free_path_along_worst_axis_1e-16_ohm_m2": 16.8, "spin_polarisation_of_current_percent": -13}, "ground_state": {"method": "r²SCAN", "program": "dft", "energy_above_hull_meV_per_atom": 58, "magnetic_order": "ferrimagnetic"}, "notes_on_the_results": {"notes": ["The plasma frequency is 4.09 eV in the ab plane and 5.54 along c, with a root mean square of 4.63.", "The resistivity times λ is 16.8 × 10⁻¹⁶ Ω m² in the ab plane and 9.07 along c, with a harmonic mean of 13.1.", "The mean plasma frequency is 3.06 eV for the majority spin and 3.47 eV for the minority spin, which add in squares. In these sums the two spins have 0.09 and 0.25 states per eV and atom, with root-mean-square velocities of 7.11 and 4.80 × 10⁵ m/s. With one relaxation time, the current's spin polarisation is 13%, in favour of the minority spin.", "The remaining notes are on the crystal's structure and ground state.", "Another structure of this formula, one from the Materials Project in space group P4/mmm too but with its atoms arranged differently, lies 37 meV per atom below the crystal."]}, "run_times": {"this_property": ["r²SCAN single point with band energies (4 atoms, 4,032 k-points, bands at 150 k-points, spin-polarised): 21 s on 4 vCPUs (AMD EPYC).", "r²SCAN single point with band energies, 2 runs (4 atoms, 4,032 k-points, spin-polarised): 12 s (bands at 360 k-points) and 13 s (bands at 320 k-points) on 16 vCPUs (AMD EPYC).", "BoltzTraP2, band interpolation and Boltzmann transport, 2 runs (4 atoms, 6 bands): 10 s (150 irreducible k-points) and 15 s (360 irreducible k-points) on 4 vCPUs (Intel Xeon).", "Together these used 9.7 vCPU-minutes."]}}